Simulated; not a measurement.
{"formula": "Rb2K2OAt2", "space_group": "I4/mmm", "property": "spin–orbit splittings at the band edges", "method": {"name": "r²SCAN with spin–orbit coupling", "program": "dft", "known_error": "In our tests on 11 semiconductors with no atom heavier than tellurium, r²SCAN's split-off energies were typically 5% under the measured ones (in Carrier and Wei, arXiv:cond-mat/0403409), while its gaps are usually too narrow, and its spin splittings have had only one test against measurement (Sakano et al., arXiv:1205.3005)."}, "notes": ["The bands, and so the gap, were made self-consistent with spin–orbit coupling, with no atom moved.", "The crystal has an inversion, which with time reversal keeps every level twofold, so no band's spins are split.", "The remaining notes are on the crystal's structure and ground state.", "Nearly all the compounds of At from which the hull is built are copies of like elements' compounds, so a missing competing phase is likelier than usual.", "Spin–orbit coupling, left out unless a result names it, is strong in At. In our r²SCAN tests it raised four astatides' formation energies by 0.2 eV per At atom, lowered KAtF₄'s by as much, and narrowed the astatides' gaps by up to 0.9 eV.", "The gap in r²SCAN+rVV10 is typically 20 to 30% too narrow, by our tests."], "values": {"r²SCAN_gap_without_the_coupling_eV": 1.35, "r²SCAN_gap_with_the_coupling_eV": 1.34, "valence_top_at": "Γ", "conduction_bottom_at": "Γ", "valence_spin_splitting_meV": 0, "valence_spin_splitting_coefficient_α_eV_Å": 0, "conduction_spin_splitting_meV": 0, "conduction_spin_splitting_coefficient_α_eV_Å": 0}, "structure": {"cell": {"a": 5.357, "c": 18.272}, "sites": [["Rb", "4e", 0, 0, 0.1469], ["K", "4c", 0, 0.5, 0], ["O", "2a", 0, 0, 0], ["At", "4e", 0, 0, 0.3566]], "relaxed_in": "r²SCAN+rVV10", "starting_structure": "a guess, made by putting other elements into another crystal's structure, with its cell estimated from like compounds, by learned potentials and a fit to DFT's volumes"}, "ground_state": {"method": "r²SCAN+rVV10", "program": "dft", "energy_above_hull_meV_per_atom": 0, "magnetic_order": "none"}, "notes_on_the_results": {"notes": ["Without the coupling, the valence edge at Γ has three levels within 178 meV. With it, the second pair of levels there lies 23 meV lower than the first, and the third 187 meV lower. The closest fit to one threefold level has a split-off energy of 35 meV. That doesn't count as a value, since unrelated levels can fit so small an energy by chance.", "Without the coupling, the conduction edge isn't a threefold level that lies clear of the other bands, so it gets no split-off energy."]}, "run_times": {"this_property": ["r²SCAN single point, 2 runs (7 atoms): 6 s (36 k-points) and 14 s (147 k-points) on 4 vCPUs (Intel Xeon).", "r²SCAN single point with band energies, 2 runs (7 atoms, 36 k-points): 8 s (bands at 4 k-points) and 19 s (bands at 49 k-points) on 4 vCPUs (Intel Xeon).", "r²SCAN+SOC single point with band energies (7 atoms, 36 k-points, with a search for the band edges over many further k-points): 88 s on 16 vCPUs (Intel Xeon).", "Together these used 27 vCPU-minutes."]}}